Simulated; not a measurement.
{"formula": "V8Mo4Cr", "space_group": "C2/m", "property": "relaxed structure and formation energy", "method": {"name": "r²SCAN", "program": "dft", "known_error": "On alloys and other crystals with few anions or none in our tests, it missed measured formation enthalpies by 0.05 eV per atom and volumes by 1.5% on average. Its competing phases and elements may have used any of our builds. Put on one zero, their energies agreed within 0.13 meV per atom in nine of ten, but about one magnetic run in fifty ended in another state."}, "notes": ["A learned potential took the relaxation's first steps, and DFT finished it. No distortion of lower symmetry was looked for, except any that an order of spins or orbitals brings, so the crystal may be unstable against one.", "The hull is built from a list of measured and predicted phases of these elements, in the same method. Most of those were relaxed by a learned potential and then loosely by DFT, which in a few left the potential's cell as it was.", "In our tests the cohesive energies of 22 transition metals missed by 0.4 eV per atom on average, and a compound carries its elements' errors in proportion.", "The states at the Fermi level are averaged over about 0.1 eV.", "A label such as V1 counts that element's sites, in the structure's order.", "The formation energy is relative to bcc V, bcc Mo and antiferromagnetic bcc Cr.", "Our list of phases has no other structure of this formula, so none was compared.", "r²SCAN puts the magnetic metals Cr, Fe and Co too low in energy beside many of their compounds, so one that has been made can seem unstable, most of all where that element is among its competing phases. In our tests, the formation energies of CoSb, Co₂P, Zr₂Co, HfCo₂, FeGe, FeSi and Cr₃Si lay about 0.1 to 0.2 eV per atom above measured ones, but those of Pt's alloys with Cr or Fe (CrPt₃, FePt, FePt₃ and Fe₃Pt) lay about as far below."], "values": {"formation_energy_eV_per_atom": -0.066, "energy_above_hull_meV_per_atom": 31, "cohesive_energy_eV_per_atom": 4.94, "band_gap_eV": 0.0, "states_at_fermi_level_per_eV_per_atom": 1.03, "unenhanced_sommerfeld_coefficient_mJ_per_K2_per_mol_of_atoms": 2.43, "density_g_per_cm3": 7.83, "volume_Å3_per_atom": 13.76, "magnetic_order": "none", "dimensions_of_bonding": 3, "is_polar": false, "nearest_neighbours_Å": {"V–Cr": 2.52, "V–Mo": 2.54, "Mo–Mo": 2.57, "V–V": 2.58}, "neighbours": {"V1": "1 Cr at 2.52 Å, 5 Mo (2 at 2.60 to 2.63 and 3 at 3.01 to 3.07 Å) and 8 V at 2.61 to 3.02 Å", "V2": "8 V (3 at 2.58 to 2.66 and 5 at 3.00 to 3.04 Å), 5 Mo (1 at 2.61 and 4 at 2.64 Å) and 1 Cr at 3.03 Å", "V3": "4 Mo (1 at 2.54, 1 at 2.63 and 2 at 3.01 Å), 7 V (5 at 2.58 to 2.61 and 2 at 2.93 to 3.02 Å) and 3 Cr (1 at 2.60 and 2 at 3.02 Å)", "V4": "6 Mo (4 at 2.54 to 2.64 and 2 at 3.04 Å) and 8 V at 2.63 to 3.04 Å", "Mo1": "4 Mo (1 at 2.57 and 3 at 3.05 Å) and 10 V (7 at 2.61 to 2.64 and 3 at 3.04 to 3.07 Å)", "Mo2": "10 V (6 at 2.54 to 2.64 and 4 at 3.01 Å), 2 Cr at 2.62 Å and 2 Mo at 2.99 and 3.05 Å", "Cr": "10 V (4 at 2.52 to 2.60 and 6 at 3.02 to 3.03 Å) and 4 Mo at 2.62 Å"}, "lowest_mixture_of_other_formulas": [{"formula": "V3Mo2", "space_group": "R-3m", "share_of_atoms": 0.739, "formation_energy_eV_per_atom": -0.121, "structure_is_by_analogy": true}, {"formula": "V14Mo", "space_group": "P-1", "share_of_atoms": 0.185, "formation_energy_eV_per_atom": -0.04, "structure_is_from": "our own calculations"}, {"formula": "Cr", "share_of_atoms": 0.077}], "energy_above_that_mixture_meV_per_atom": 31}, "structure": {"cell": {"a": 9.028, "b": 4.306, "c": 9.795, "beta": 110.02}, "sites": [["V", "4i", 0.0794, 0, 0.7767], ["V", "4i", 0.2332, 0, 0.3073], ["V", "4i", 0.3057, 0, 0.074], ["V", "4i", 0.4585, 0, 0.6201], ["Mo", "4i", 0.1509, 0, 0.5377], ["Mo", "4i", 0.3849, 0, 0.8484], ["Cr", "2a", 0, 0, 0]], "relaxed_in": "r²SCAN", "before_relaxation": {"source": "a calculated one from the Alexandria database", "space_group": "C2/m", "cell": {"a": 9.088, "b": 4.313, "c": 9.913, "beta": 110.35}, "sites": [["V", "4i", 0.0797, 0, 0.7758], ["V", "4i", 0.2322, 0, 0.307], ["V", "4i", 0.3057, 0, 0.0744], ["V", "4i", 0.4598, 0, 0.62], ["Mo", "4i", 0.1515, 0, 0.5377], ["Mo", "4i", 0.3853, 0, 0.8481], ["Cr", "2a", 0, 0, 0]]}}, "notes_on_the_results": {"notes": ["The relaxed crystal is itself among the listed phases, one from Alexandria.", "No lower state came from starting with parallel or opposed spins."]}, "run_times": {"relaxation_and_ground_state": ["The learned potential PET-OMat, first guess at the structure, which DFT may not use (13 atoms): 8 s on 4 vCPUs (AMD EPYC).", "r²SCAN single point, 18 runs: from 8 s (13 atoms, 192 k-points, light settings) to 2.9 min (26 atoms, 96 k-points, spin-polarised, light settings) on 4 vCPUs, summing to 17 min.", "r²SCAN single point, 10 runs (13 atoms): from 10 s to 31 s (both of those: 192 k-points, spin-polarised, light settings) on 16 vCPUs, summing to 2.8 min.", "r²SCAN relaxation, 4 runs (13 atoms): from 20 s (240 k-points, 6 steps) to 1.7 min (200 k-points, spin-polarised, 12 steps) on 16 vCPUs (AMD EPYC), summing to 3.9 min.", "r²SCAN relaxation, 4 runs (13 atoms, 200 k-points, spin-polarised): from 2.2 min (11 steps) to 3.0 min (12 steps) on 4 vCPUs, summing to 9.9 min.", "r²SCAN single point, 6 runs (13 atoms, 192 k-points, spin-polarised, light settings): 36 s to 3.8 min each on 16 vCPUs (AMD EPYC), summing to 14 min.", "r²SCAN single point, 2 runs (13 atoms, 192 k-points, spin-polarised, light settings): 4.8 to 14 min each on 4 vCPUs (Intel Xeon).", "r²SCAN single point, with its SCF unconverged, 2 runs (13 atoms, 192 k-points, spin-polarised, light settings): 5.2 to 8.8 min each on 4 vCPUs (Intel Xeon).", "r²SCAN single point with band energies (13 atoms, 288 k-points, bands at 369 k-points): 74 s on 4 vCPUs (Intel Xeon 6975P-C).", "Together these used 9.5 vCPU-hours."]}}